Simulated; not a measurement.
{"formula": "YPdF5", "space_group": "P-1", "property": "infrared spectrum", "method": {"name": "r²SCAN, from the harmonic vibrations at Γ and the Born charges", "program": "dft", "known_error": "In our tests of r²SCAN on 200 measured infrared and Raman lines of 41 crystals, half of the frequencies were within 1.6% and nine in ten within 7%, soft ones worst, but no intensity was compared with a measurement."}, "notes": ["By symmetry, the optical modes are 6Ag, seen in Raman spectra alone; and 12Au, seen in infrared spectra alone.", "The lines are at their harmonic, transverse frequencies. Stability away from Γ wasn't calculated. Only some are described one by one, mostly the strongest. Intensities are areas, averaged over directions and for a mole of the formula as it's written. A relative one has the largest as 100, and is null where symmetry forbids the line. Only the main shares of the kinetic energy are given. A line with no motion named may still stretch bonds.", "The remaining notes are on the crystal's structure and ground state.", "In our tests on compounds of Rh, Ir, Pd, Pt or Au with oxygen or a halogen, the gap in r²SCAN was typically 30 to 50% narrower than HSE06's, which may itself be too wide."], "caution": "Some of these results are doubtful; see the notes after them.", "values": {"infrared_active_lines": 12, "strongest_line_cm-1": 503, "its_intensity_km_per_mol": 599, "total_intensity_km_per_mol": 2164, "highest_polar_longitudinal_frequency_cm-1": 613, "lines": [{"frequency_cm-1": 68, "symmetry": "Au", "relative_intensity": 6, "raman_active": false, "kinetic_energy": "Y 54%, Pd 25%, F 20%"}, {"frequency_cm-1": 160, "symmetry": "Au", "relative_intensity": 18, "raman_active": false, "kinetic_energy": "Y 47%, F 38%, Pd 15%"}, {"frequency_cm-1": 171, "symmetry": "Au", "relative_intensity": 12, "raman_active": false, "kinetic_energy": "F 65%, Y 28%"}, {"frequency_cm-1": 212, "symmetry": "Au", "relative_intensity": 6, "raman_active": false, "kinetic_energy": "F 83%"}, {"frequency_cm-1": 317, "symmetry": "Au", "relative_intensity": 19, "raman_active": false, "kinetic_energy": "F 55%, Y 25%, Pd 20%"}, {"frequency_cm-1": 332, "symmetry": "Au", "relative_intensity": 29, "raman_active": false, "kinetic_energy": "F 65%, Y 24%"}, {"frequency_cm-1": 438, "symmetry": "Au", "relative_intensity": 75, "raman_active": false, "kinetic_energy": "F 86%"}, {"frequency_cm-1": 493, "symmetry": "Au", "relative_intensity": 86, "raman_active": false, "kinetic_energy": "F 76%, Pd 24%", "motion": "stretches Pd–F"}, {"frequency_cm-1": 503, "symmetry": "Au", "relative_intensity": 100, "raman_active": false, "kinetic_energy": "F 77%, Pd 21%", "motion": "stretches Pd–F"}, {"frequency_cm-1": 568, "symmetry": "Ag", "relative_intensity": null, "raman_active": true, "kinetic_energy": "F 100%", "motion": "stretches Pd–F"}], "all_absorbing_lines_cm-1": [68, 100, 128, 160, 171, 202, 212, 317, 332, 438, 493, 503], "their_relative_intensities": [6, 1, 4, 18, 12, 4, 6, 19, 29, 75, 86, 100]}, "structure": {"cell": {"a": 4.328, "b": 5.084, "c": 5.772, "alpha": 91.44, "beta": 99.17, "gamma": 112.69}, "sites": [["Y", "1a", 0, 0, 0], ["Pd", "1g", 0, 0.5, 0.5], ["F", "1d", 0.5, 0, 0], ["F", "2i", 0.1348, 0.3835, 0.8108], ["F", "2i", 0.1769, 0.2512, 0.3439]], "relaxed_in": "r²SCAN", "starting_structure": "a calculated one from the Alexandria database"}, "ground_state": {"method": "r²SCAN", "program": "dft", "energy_above_hull_meV_per_atom": 117, "magnetic_order": "none"}, "notes_on_the_results": {"notes": ["The second strongest line, at 493 cm⁻¹, is 86% as strong as the strongest, so a small error could make them change places.", "The Born charges, as means over directions and each element's atoms, are 4.00 for Y, 1.81 for Pd and −1.16 for F."]}, "run_times": {"this_property": ["r²SCAN DFPT Γ-point phonons, permittivity and Born charges with their ground state (7 atoms, 140 k-points, 192-point k-mesh for the field's response in a reduced basis): 2.9 min on 16 vCPUs (Intel Xeon)."]}}